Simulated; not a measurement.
{"formula": "MoRh", "space_group": "Pmma", "property": "plasma frequency and Fermi velocity", "method": {"name": "r²SCAN", "program": "The DFT code and BoltzTraP2 26.3.1", "known_error": "In our tests on 28 metals, its plasma frequencies missed the measured ones by 13% in the median and were mostly too high, most of all in the magnets Fe and FeSn, at 1.7 and 2.6 times the measured."}, "notes": ["BoltzTraP2 interpolated the bands from 1400 irreducible k-points. The sums over the Fermi surface are at 300 K, without spin–orbit coupling. The plasma frequency is Drude's, unscreened. All electrons are taken to have one mean free path λ, which isn't calculated. Correlations that make electrons heavier are left out."], "values": {"plasma_frequency_eV": 6.96, "rms_fermi_velocity_1e5_m_per_s": 6.06, "resistivity_times_mean_free_path_1e-16_ohm_m2": 6.41, "lowest_plasma_frequency_eV": 6.55, "highest_plasma_frequency_eV": 7.68, "resistivity_times_mean_free_path_along_best_axis_1e-16_ohm_m2": 5.24, "resistivity_times_mean_free_path_along_worst_axis_1e-16_ohm_m2": 7.4}, "structure": {"cell": {"a": 4.406, "b": 2.734, "c": 4.807}, "sites": [["Mo", "2e", 0.25, 0, 0.1709], ["Rh", "2f", 0.25, 0.5, 0.6738]], "relaxed_in": "r²SCAN", "starting_structure": "a calculated one from the Materials Project"}, "ground_state": {"method": "r²SCAN", "program": "dft", "energy_above_hull_meV_per_atom": 0, "magnetic_order": "none"}, "notes_on_the_results": {"notes": ["The plasma frequency is 7.68 eV along b, 6.60 along a and 6.55 along c, with a root mean square of 6.96.", "The resistivity times λ is 5.24 × 10⁻¹⁶ Ω m² along b, 7.05 along a and 7.40 along c, with a harmonic mean of 6.41."]}, "run_times": {"this_property": ["r²SCAN single point with band energies, 4 runs (4 atoms, 720 k-points): from 11 s (bands at 208 k-points) to 24 s (bands at 549 k-points) on 4 vCPUs (Intel Xeon), summing to 69 s.", "r²SCAN single point with band energies (4 atoms, 720 k-points, bands at 1,400 k-points): 16 s on 16 vCPUs (AMD EPYC).", "BoltzTraP2, band interpolation and Boltzmann transport, 3 runs (4 atoms, 7 bands): from 18 s (208 irreducible k-points) to 28 s (1,400 irreducible k-points) on 4 vCPUs (AMD EPYC), summing to 65 s.", "Together these used 13 vCPU-minutes."]}}